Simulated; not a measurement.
{"formula": "HfZrTiNi2Pd2As4", "space_group": "Pm", "property": "orbital make-up of the electronic states", "method": {"name": "r²SCAN, with Löwdin's projections of the states", "program": "our DFT code", "known_error": "In our tests on 61 crystals, our DFT code and VASP agreed within 0.05 eV on a centre and 1 point on a share nine times in ten, but another choice of orbitals often changes a share by 10 to 60% of itself, and typically moves a centre by 0.1 eV, or by 0.3 for an early metal's d and 0.7 for a metal's p."}, "notes": ["Our DFT code projects the states on free atoms' orbitals, made orthogonal by Löwdin's method, and our own script averages over energy, so counts and shares are approximate.", "A shell's centre is the mean energy of the middle 80% of its filled states, over all its element's atoms, and its marks are the means around their 10% and 90% points. Its count includes its share of the bonds, so a formally empty shell has one too.", "Energies are from the Fermi level, and states are counted down to −12 eV, or −17 for Hf 5d, Zr 4d, Ti 3d, As 4s and As 4p. A shell may have gaps between its marks, so its centre is a mean and needn't be a level. Weight in a distant band can pull a mark far out, and the centre too.", "Densities of states are of both spins, and are converged to about 5%, except beside narrow peaks and in dips. Those at the Fermi level are averaged over about 0.1 eV, so beside a steep edge they take in its tail.", "The rest of the states lies in shells that aren't named, such as most elements' outer s, or in no orbital, as between the atoms. Most metals' empty p shells aren't projected on, so their neighbours' counts and shares take in part of that weight.", "These states are calculated without spin–orbit coupling, which would split Hf 5d."], "structure": {"cell": {"a": 6.441, "b": 3.826, "c": 7.366, "beta": 90.76}, "sites": [["Hf", "1a", 0, 0, 0], ["Zr", "1b", 0.0753, 0.5, 0.6112], ["Ti", "1a", 0.5111, 0, 0.1249], ["Ni", "1a", 0.9139, 0, 0.3582], ["Ni", "1b", 0.1556, 0.5, 0.2477], ["Pd", "1a", 0.3957, 0, 0.7342], ["Pd", "1b", 0.6942, 0.5, 0.871], ["As", "1a", 0.2976, 0, 0.4048], ["As", "1a", 0.7852, 0, 0.6614], ["As", "1b", 0.2932, 0.5, 0.9499], ["As", "1b", 0.7758, 0.5, 0.2144]], "relaxed_in": "r²SCAN", "starting_structure": "a calculated one from the Open Quantum Materials Database"}, "values": {"filled_shells": {"Hf 5d": {"electrons_per_atom": 3.1, "centre_eV": -3.31, "lower_mark_eV": null, "upper_mark_eV": -0.8}, "Zr 4d": {"electrons_per_atom": 3.1, "centre_eV": -3.1, "lower_mark_eV": -7.8, "upper_mark_eV": -0.8}, "Ti 3d": {"electrons_per_atom": 2.9, "centre_eV": -2.27, "lower_mark_eV": -6.2, "upper_mark_eV": -0.6}, "Ni 3d": {"electrons_per_atom": 8.9, "centre_eV": -2.38, "lower_mark_eV": -4.2, "upper_mark_eV": -1.0}, "Pd 4d": {"electrons_per_atom": 9.2, "centre_eV": -3.78, "lower_mark_eV": -5.6, "upper_mark_eV": -1.8}, "As 4s": {"electrons_per_atom": 1.6, "centre_eV": -12.16, "lower_mark_eV": -13.1, "upper_mark_eV": -7.8}, "As 4p": {"electrons_per_atom": 3.8, "centre_eV": -4.31, "lower_mark_eV": -6.5, "upper_mark_eV": -1.3}}, "states_at_the_fermi_level_per_eV_per_atom": 0.13, "mean_states_per_eV_per_atom_in_ranges_from_the_fermi_level": {"−1.5 to 0 eV": 0.56, "−0.3 to 0 eV": 0.17, "0 to 0.3 eV": 0.41, "0 to 1.5 eV": 0.6}, "shares_at_the_fermi_level_percent": {"Ti 3d": 26, "Ni 3d": 22, "As 4p": 18, "Zr 4d": 11, "Hf 5d": 10, "Pd 4d": 8, "As 4s": 1, "the rest": 5}, "states_at_the_fermi_level_per_eV_per_atom_of_its_element": {"Hf 5d": 0.14, "Zr 4d": 0.16, "Ti 3d": 0.35, "Ni 3d": 0.15, "Pd 4d": 0.054, "As 4s": 0.004, "As 4p": 0.062}}, "ground_state": {"method": "r²SCAN", "program": "our DFT code", "energy_above_hull_meV_per_atom": 9, "magnetic_order": "none"}, "notes_on_the_results": {"notes": ["Part of Hf 5d lies far down, among the s bands, which pull its lower mark down to −8.6 eV, so that isn't given as a value.", "Within 1.5 eV of the Fermi level the density of states, per eV and atom and averaged over about 0.1 eV, is highest (1.05) at −0.80 eV. Within 1.5 eV of the Fermi level it is lowest (0.13) at −0.05 eV."]}, "run_times": {"this_property": ["Our DFT code, r²SCAN single point with density of states (11 atoms, 270 k-points, 1,530-point k-mesh for the density of states): 89 s on 16 vCPUs (AMD EPYC)."]}}